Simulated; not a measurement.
{"formula": "Ti3NbMo", "space_group": "C2/m", "property": "orbital make-up of the electronic states", "method": {"name": "r²SCAN, with Löwdin's projections of the states", "program": "our DFT code", "known_error": "In our tests on 61 crystals, our DFT code and VASP agreed within 0.05 eV on a centre and 1 point on a share nine times in ten, but another choice of orbitals often changes a share by 10 to 60% of itself, and typically moves a centre by 0.1 eV, or by 0.3 for an early metal's d and 0.7 for a metal's p."}, "notes": ["Our DFT code projects the states on free atoms' orbitals, made orthogonal by Löwdin's method, and our own script averages over energy, so counts and shares are approximate.", "A shell's centre is the mean energy of the middle 80% of its filled states, over all its element's atoms, and its marks are the means around their 10% and 90% points. Its count includes its share of the bonds, so a formally empty shell has one too.", "Energies are from the Fermi level, and states are counted down to −17 eV. A shell may have gaps between its marks, so its centre is a mean and needn't be a level. Weight in a distant band can pull a mark far out, and the centre too.", "Densities of states are of both spins, and are converged to about 5%, except beside narrow peaks and in dips. Those at the Fermi level are averaged over about 0.1 eV, so beside a steep edge they take in its tail.", "The rest of the states lies in shells that aren't named, such as most elements' outer s, or in no orbital, as between the atoms. Most metals' empty p shells aren't projected on, so their neighbours' counts and shares take in part of that weight."], "caution": "The crystal's structure or ground state is in some doubt; see the notes after the results.", "values": {"filled_shells": {"Ti 3d": {"electrons_per_atom": 2.9, "centre_eV": -1.24, "lower_mark_eV": -2.9, "upper_mark_eV": -0.2}, "Nb 4d": {"electrons_per_atom": 4.4, "centre_eV": -1.74, "lower_mark_eV": -3.2, "upper_mark_eV": -0.4}, "Mo 4d": {"electrons_per_atom": 5.5, "centre_eV": -1.86, "lower_mark_eV": -3.2, "upper_mark_eV": -0.5}}, "states_at_the_fermi_level_per_eV_per_atom": 1.14, "mean_states_per_eV_per_atom_in_ranges_from_the_fermi_level": {"−1.5 to 0 eV": 1.47, "−0.3 to 0 eV": 1.25, "0 to 0.3 eV": 1.18, "0 to 1.5 eV": 0.92}, "shares_at_the_fermi_level_percent": {"Ti 3d": 59, "Nb 4d": 14, "Mo 4d": 11, "the rest": 16}, "states_at_the_fermi_level_per_eV_per_atom_of_its_element": {"Ti 3d": 1.13, "Nb 4d": 0.83, "Mo 4d": 0.61}}, "structure": {"cell": {"a": 16.295, "b": 3.194, "c": 6.623, "beta": 101.56}, "sites": [["Ti", "4i", 0.0003, 0, 0.2817], ["Ti", "4i", 0.1922, 0, 0.3619], ["Ti", "4i", 0.4087, 0, 0.9548], ["Nb", "4i", 0.1991, 0, 0.8463], ["Mo", "4i", 0.395, 0, 0.4338]], "relaxed_in": "r²SCAN", "starting_structure": "a calculated one from the Alexandria database"}, "ground_state": {"method": "r²SCAN", "program": "our DFT code", "energy_above_hull_meV_per_atom": 30, "magnetic_order": "antiferromagnetic", "kind_of_order_is_decided_in_this_method": false}, "notes_on_the_results": {"notes": ["Within 1.5 eV of the Fermi level the density of states, per eV and atom and averaged over about 0.1 eV, is highest (1.71) at −0.55 eV. It stays above half of that from −1.78 to +0.88 eV, which reaches beyond those 1.5 eV. Within 1.5 eV of the Fermi level it is lowest (0.60) at +1.25 eV.", "The remaining notes are on the crystal's structure and ground state.", "The magnetic order is undecided, since the lowest states are too close to rank with confidence. Only some starts reach its moments, and DFT often gives such a metal moments that the real one lacks, so this one's may not be real."]}, "run_times": {"this_property": ["Our DFT code, r²SCAN single point with density of states (20 atoms, 180 k-points, 990-point k-mesh for the density of states, spin-polarised): 4.8 min on 16 vCPUs (AMD EPYC)."]}}